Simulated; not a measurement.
{"material": "amorphous Si₈₀B₂₀ oxynitride with 72% N", "family": "silicate glasses and oxynitrides", "design": {"base": "Si", "second": "B", "second_percent": 20, "third": null, "third_percent": 0, "fourth": null, "fourth_percent": 0, "nitrogen": 72}, "nominal_atomic_percent": {"B": 8.34, "N": 41.96, "O": 16.32, "Si": 33.37}, "method": "One cell of this glass, which learned potentials quenched from the melt and DFT then relaxed. One cell's values scatter about the glass's. Springs kept the hot anions from pairing. So fast a quench leaves more disorder than a real glass has, and the composition may really crystallise or unmix. VASP then calculated the cells in r²SCAN+rVV10 at one k-point, without spin. A cell counts as relaxed if no force is over 0.15 eV/Å. A learned potential proposes how the ions follow a strain or a field, and directions in which it slides are pinned. That can leave one cell's modulus a fifth too high. The moduli are Voigt's averages, an upper bound. Neighbours are counted within 1.32 times the cation's usual distance to its three nearest anions, and their means are over the cations. The mean bond length averages each kind of bond's median. The formation energy is from the elements' crystals and molecules, whose runs had their own cutoff and k-meshes, with no correction. The electrons' responses are plain r²SCAN's. The spectrum is of independent electrons on a finer mesh, with the empty bands raised by HSE06's shift. Tauc's line is fitted where α is 30,000 to 200,000 per cm, and no gap is given where it ends well below the cells' lowest transitions. The index is at 633 nm, from ε∞ in a finite field, with that spectrum's dispersion.", "check_against_measurements": {"summary": "Against measurements on dense films and bulk glasses of oxides and oxynitrides, this method's mean error, and its root-mean-square error in a change, were: density 1% low and 5% (45 cases); Young's modulus 18% low and 21% (29 cases); index 1% high and 3% (34 cases); dielectric constant κ 3% low and 37% (76 cases); Tauc gap 13% low and 23% (31 cases, and 1 with no value). Over amorphous materials of all sorts, they were 1% high and 2% for 50 bond lengths, and 1% high and 13% for 53 coordination numbers. No formation energy or thermal conductivity was compared.", "properties": {"density": {"bar": "met", "least_change_taken_as_resolved": "12%"}, "Young's modulus": {"bar": "missed, with an error in a change of 21% (23% among films), against a bar of 11% and 64% for predicting no change", "least_change_taken_as_resolved": "26%"}, "refractive index": {"bar": "missed, with an error in a change of 4.1% among films, against a bar of 3.5% and 19% for predicting no change", "least_change_taken_as_resolved": "7%"}, "dielectric constant κ": {"bar": "missed, with an error in a change of 37% (45% among films), against a bar of 15% and 90% for predicting no change", "least_change_taken_as_resolved": "45%"}, "Tauc gap": {"bar": "missed, with an error in a change of 23%, against a bar of 9% and 39% for predicting no change", "least_change_taken_as_resolved": "26%"}, "mean bond length": {"bar": "missed, with an error in a change of 2.7% among films, against a bar of 2% and 22% for predicting no change", "least_change_taken_as_resolved": "4%"}, "mean coordination number": {"bar": "missed, with an error in a change of 13% (15% among films), against a bar of 10% and 69% for predicting no change", "least_change_taken_as_resolved": "17%"}}}, "atoms_in_the_cell": {"B": 9, "N": 43, "O": 17, "Si": 34}, "density_g_per_cm3": 2.808, "youngs_modulus_gpa": 183.162, "mean_coordination": 3.791, "mean_bond_length_angstrom": 1.668, "formation_energy_ev_per_atom": -1.429, "bulk_modulus_gpa": 128.131, "shear_modulus_gpa": 72.582, "failures": [], "structure_from_the_learned_potential": {"cubic_cell_side_angstrom": 10.442, "positions_angstrom": {"B": [[6.979, 4.693, 1.508], [5.833, 2.422, 2.189], [9.697, 1.734, 9.63], [4.225, 1.704, 5.919], [9.556, 4.703, 4.131], [10.423, 9.681, 5.672], [7.156, 0.542, 2.844], [0.731, 8.355, 2.564], [6.195, 9.424, 1.148]], "N": [[4.762, 9.561, 1.254], [10.225, 1.62, 2.398], [1.266, 2.701, 6.9], [0.26, 4.559, 0.632], [4.308, 6.979, 2.186], [5.783, 7.356, 7.667], [1.093, 9.01, 9.665], [6.169, 3.594, 5.509], [10.075, 0.552, 6.109], [4.146, 8.724, 6.502], [8.213, 10.298, 3.561], [2.668, 3.888, 9.027], [8.974, 3.249, 6.702], [7.946, 5.297, 0.521], [2.051, 7.318, 7.399], [8.797, 2.623, 10.191], [6.774, 5.632, 2.615], [6.625, 1.755, 3.325], [6.423, 8.041, 0.615], [4.5, 1.771, 1.99], [1.881, 5.602, 2.564], [3.381, 4.668, 6.42], [1.726, 6.344, 10.023], [3.841, 8.058, 9.566], [2.2, 0.336, 1.782], [6.362, 3.47, 1.491], [0.267, 9.552, 3.173], [2.078, 2.813, 2.58], [8.437, 5.155, 4.932], [9.597, 5.514, 2.962], [1.501, 9.592, 5.48], [2.12, 8.312, 2.92], [7.432, 1.16, 6.296], [3.833, 1.973, 7.269], [4.138, 4.772, 3.53], [0.65, 1.418, 10.121], [5.456, 6.518, 4.875], [0.088, 7.543, 1.567], [5.22, 0.81, 5.558], [5.49, 10.267, 8.209], [6.754, 8.991, 5.746], [3.298, 0.603, 9.832], [3.826, 2.581, 4.812]], "O": [[6.957, 0.048, 1.546], [5.017, 2.53, 9.506], [2.558, 6.949, 5.016], [0.067, 4.496, 8.562], [1.79, 0.283, 7.732], [8.952, 7.723, 9.889], [5.177, 5.132, 9.259], [9.498, 8.707, 5.495], [7.222, 5.151, 7.477], [9.466, 9.885, 0.908], [7.95, 7.712, 3.71], [1.41, 1.464, 4.627], [10.342, 3.612, 4.365], [3.694, 4.265, 0.884], [3.381, 0.163, 3.924], [9.34, 1.061, 8.459], [0.723, 5.235, 6.237]], "Si": [[4.459, 1.196, 8.704], [8.088, 6.134, 3.539], [5.298, 6.055, 3.269], [3.477, 1.713, 3.375], [4.754, 8.627, 8.194], [3.769, 0.47, 1.068], [1.127, 1.565, 1.316], [1.289, 4.828, 9.648], [2.969, 4.316, 2.319], [7.638, 4.297, 6.17], [10.149, 8.544, 0.215], [4.631, 7.939, 0.739], [2.144, 7.64, 9.154], [5.561, 7.731, 5.98], [4.224, 3.944, 9.825], [6.235, 10.406, 6.598], [8.927, 1.515, 6.947], [9.123, 4.126, 0.161], [6.361, 6.031, 8.532], [0.373, 5.856, 1.776], [2.195, 5.923, 6.352], [7.568, 6.925, 10.28], [6.439, 1.931, 5.042], [1.252, 1.018, 6.323], [0.66, 2.456, 3.601], [2.541, 8.396, 6.139], [2.844, 6.867, 3.14], [8.097, 8.984, 4.681], [1.952, 9.924, 3.501], [2.775, 3.32, 7.414], [9.524, 0.014, 2.459], [0.079, 3.92, 7.019], [4.489, 4.165, 5.121], [1.655, 0.201, 9.347]]}}, "structure_relaxed_by_dft": {"cubic_cell_side_angstrom": 10.445, "positions_angstrom": {"B": [[7.01, 4.667, 1.444], [5.835, 2.412, 2.176], [9.703, 1.704, 9.667], [4.204, 1.694, 5.901], [9.552, 4.697, 4.154], [10.423, 9.677, 5.682], [7.169, 0.554, 2.839], [0.757, 8.344, 2.552], [6.2, 9.461, 1.125]], "N": [[4.771, 9.571, 1.229], [10.229, 1.626, 2.419], [1.216, 2.705, 6.979], [0.281, 4.574, 0.642], [4.325, 6.967, 2.146], [5.8, 7.353, 7.674], [1.097, 9.018, 9.682], [6.149, 3.596, 5.527], [10.065, 0.536, 6.147], [4.17, 8.678, 6.479], [8.216, 10.296, 3.549], [2.649, 3.894, 9.03], [8.942, 3.238, 6.724], [7.952, 5.285, 0.376], [2.054, 7.361, 7.4], [8.847, 2.614, 10.287], [6.807, 5.622, 2.544], [6.637, 1.776, 3.318], [6.437, 8.046, 0.579], [4.496, 1.783, 1.976], [1.88, 5.592, 2.576], [3.351, 4.672, 6.419], [1.757, 6.352, 9.975], [3.844, 8.069, 9.544], [2.209, 0.329, 1.783], [6.408, 3.431, 1.451], [0.288, 9.545, 3.144], [2.077, 2.804, 2.597], [8.424, 5.156, 4.951], [9.585, 5.504, 2.977], [1.502, 9.601, 5.475], [2.146, 8.29, 2.93], [7.419, 1.169, 6.294], [3.812, 1.973, 7.258], [4.141, 4.798, 3.529], [0.656, 1.414, 10.136], [5.504, 6.507, 4.849], [0.106, 7.525, 1.55], [5.206, 0.801, 5.547], [5.484, 10.278, 8.196], [6.778, 8.987, 5.745], [3.3, 0.621, 9.824], [3.836, 2.588, 4.799]], "O": [[6.962, 0.072, 1.533], [5.016, 2.555, 9.482], [2.545, 6.931, 5.033], [10.353, 4.454, 8.718], [1.787, 0.27, 7.737], [8.97, 7.733, 9.855], [5.158, 5.166, 9.304], [9.514, 8.695, 5.464], [7.226, 5.115, 7.524], [9.467, 9.883, 0.902], [7.945, 7.704, 3.687], [1.408, 1.506, 4.688], [10.38, 3.642, 4.413], [3.696, 4.257, 0.891], [3.369, 0.167, 3.931], [9.281, 1.075, 8.497], [0.695, 5.257, 6.432]], "Si": [[4.459, 1.203, 8.685], [8.084, 6.123, 3.543], [5.324, 6.054, 3.231], [3.471, 1.716, 3.371], [4.762, 8.648, 8.184], [3.768, 0.48, 1.059], [1.13, 1.56, 1.338], [1.32, 4.826, 9.694], [2.966, 4.308, 2.33], [7.618, 4.284, 6.177], [10.161, 8.548, 0.218], [4.635, 7.95, 0.723], [2.148, 7.687, 9.138], [5.605, 7.726, 5.952], [4.207, 3.945, 9.833], [6.237, 10.409, 6.582], [8.909, 1.495, 6.959], [9.238, 4.182, 10.322], [6.323, 5.999, 8.52], [0.358, 5.839, 1.827], [2.181, 5.94, 6.397], [7.596, 6.969, 10.299], [6.418, 1.936, 5.038], [1.234, 1.024, 6.346], [0.661, 2.464, 3.63], [2.54, 8.401, 6.115], [2.871, 6.841, 3.146], [8.109, 8.979, 4.66], [1.96, 9.896, 3.506], [2.755, 3.317, 7.407], [9.539, 0.014, 2.459], [0.019, 3.901, 7.087], [4.482, 4.17, 5.122], [1.662, 0.202, 9.358]]}}, "run_times": ["melt and quench on the learned potential PET-MAD-S 1.6 (with VASP's single points, to correct its pressure), 6 runs (98 to 103 atoms): 6,531 to 7,453 s each on 4 vCPUs (AMD EPYC).", "r²SCAN+rVV10 relaxation in VASP, 6 runs (98 to 103 atoms): 173 to 989 s each on 16 vCPUs (AMD EPYC, Intel Xeon).", "r²SCAN response to a field in VASP, 4 runs (98 to 103 atoms): 628 to 1,285 s each on 16 vCPUs (AMD EPYC).", "r²SCAN+rVV10 force constants in VASP, 4 runs (98 to 103 atoms): 352 to 701 s each on 16 vCPUs (AMD EPYC, Intel Xeon).", "r²SCAN+rVV10 elastic constants in VASP, 6 runs (98 to 103 atoms): 517 to 2,594 s each on 16 vCPUs (AMD EPYC, Intel Xeon).", "HSE06 levels in VASP, 4 runs (98 to 103 atoms): 84 to 173 s each on 16 vCPUs (AMD EPYC, Intel Xeon).", "r²SCAN optical spectrum in VASP, 4 runs (98 to 103 atoms): 356 to 730 s each on 16 vCPUs (AMD EPYC, Intel Xeon)."]}